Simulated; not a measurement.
{"formula": "Sm2Ti2O5S2", "space_group": "I4/mmm", "property": "point defect", "of": {"defect": "F on S's site"}, "method": {"name": "r²SCAN supercell at one k-point, searched from several starting structures in PBEsol, corrected for its size, and set against HSE06's band edges", "program": "VASP 6.6.1, with our DFT code for the band edges and the permittivity, and pydefect 0.10.1 for the correction"}, "notes": ["Charges from +1 to −1 were calculated, in a supercell of 99 atoms whose images lie 11.4 Å apart. There, at one mean-value k-point, away from Γ, VASP relaxed ten defect structures with PBEsol, and then, with r²SCAN, the best at each charge that the defect held. A relaxation stops, often at its first step in the second functional, once it is predicted to gain under 4 meV more in the first or 8 meV in the second, and that gain is counted. One that runs out of steps may have up to 50 meV left. The size correction (after Kumagai and Oba) uses a static permittivity of 24 to 59 by axis.", "Aligned by the mean electrostatic potential, HSE06's valence-band top lies 0.36 eV below r²SCAN's, and its conduction-band bottom 0.46 eV above r²SCAN's, whose gap is 1.15 eV with the supercell's settings. The 4f electrons of Sm are held in the core, so any band edge, level or trapping that they would bring is left out. Unless it is said below, a deep level stays put while those edges move, so its depth changes by that edge's shift.", "The competing phases have Sm only as trivalent, so a real phase with another valence could raise the defect's least cost.", "Only the nearest neighbours are listed, so longer bonds may be left out.", "The remaining notes are on the crystal's structure and ground state.", "Sm is calculated as trivalent, with its 4f electrons held in the core, so their moment and levels are left out. Its PAW file is pslibrary's, regenerated with an added f projector that was set by agreement with VASP.", "Sm's empty 4f level may really lie below the conduction band, and narrow the gap.", "The gap in r²SCAN is typically 20 to 30% too narrow, by our tests."], "caution": "Some of these results are doubtful; see the notes after them.", "values": {"host_band_gap_eV": 1.98, "stable_charges": [1, 0], "transition_levels": [{"charges": "+1/0", "above_valence_band_eV": 1.97, "below_conduction_band_eV": 0.01, "kind": "shallow donor"}], "formation_energy_with_fermi_level_at_valence_band_top_eV": {"+1": -1.56, "0": 0.41}, "formation_energy_with_fermi_level_in_mid_gap_eV": -0.57, "growth_for_these_energies": {"favours_the_defect": "most", "chemical_potentials_from_elements_at_0_K_eV": {"F": -4.88, "S": -1.93}, "in_equilibrium_with": ["solid SmF₃ from the Materials Project", "solid TiS from the Materials Project", "solid SmSF from the Materials Project", "solid Sm₃Ti₄O₁₂ (structure by analogy)"]}}, "structure": {"cell": {"a": 3.816, "c": 23.136}, "sites": [["Sm", "4e", 0, 0, 0.3344], ["Ti", "4e", 0, 0, 0.0776], ["O", "2a", 0, 0, 0], ["O", "8g", 0, 0.5, 0.0972], ["S", "4e", 0, 0, 0.2038]], "relaxed_in": "r²SCAN", "starting_structure": "a measured one from the Crystallography Open Database"}, "ground_state": {"method": "r²SCAN", "program": "our DFT code", "energy_above_hull_meV_per_atom": 0, "magnetic_order_without_4f_moments": "none"}, "notes_on_the_results": {"notes": ["The level (+1/0) is shallow: no deeper state of its electron was found by a search that began in PBEsol, and a hydrogen-like model with a calculated band mass of 0.88 free-electron masses binds it by under 0.01 eV.", "At a charge of +1, it has 1 Ti at 2.49 Å, 4 Sm at 2.71 Å and 4 O at 2.72 Å, where S had 5 Sm at 2.84 to 3.02 Å, 1 Ti at 2.92 Å, 4 O at 3.12 Å and 4 S at 3.44 Å (of which 1 Sm is now 3.60 Å away and 4 S are now 3.65 Å away), and lies 0.5 Å off the site.", "At a charge of −1 the extra electrons spread widely from each of the search's usual starting structures that settled in PBEsol, whose conduction band lies too low. So four distorted starting structures were relaxed again at a k-point where that band lies 0.45 eV higher. None gave a settled structure with those electrons localised in the gap. A DX centre isn't ruled out.", "F₂ and O₂ are taken as no richer than at 1000 K and 1 bar, and all else is at 0 K. With the Fermi level less than 1.56 eV above the valence-band top its energy is below zero, so it would form until it had pushed the Fermi level back."], "on_the_method": {"known_error": "Twenty donors' levels were 0.15 eV from measured ones on average, but the seven deeper than 0.1 eV were 0.4 off and the worst 1.4; formation energies were 0.5 eV off for Schottky and Frenkel pairs, nearly all in halides, and a like calculation of neutral oxygen vacancies was 0.8 eV off."}}, "run_times": {"this_property": ["Our DFT code, r²SCAN single point (11 atoms, 49 k-points): 6 s on 4 vCPUs (AMD EPYC).", "Our DFT code, HSE06 single point with band energies (11 atoms, 147 k-points, bands at 1 k-point): 1.9 min on 16 vCPUs (AMD EPYC).", "Our DFT code, r²SCAN single point with band energies (11 atoms, 144 k-points, bands at 4 k-points): 11 s on 4 vCPUs (AMD EPYC).", "Our DFT code, r²SCAN DFPT Γ-point phonons, permittivity and Born charges with their ground state (11 atoms, 128 k-points, 512-point k-mesh for the field's response in a reduced basis, 1,536-point k-mesh for the sum of the electric susceptibility): 7.8 min on 16 vCPUs (AMD EPYC).", "pydefect, finite-size charge corrections, 10 runs: 2 s each on 4 vCPUs (Intel Xeon), summing to 20 s.", "Its runs, timed or not, include those on the perfect crystal, and any on an element, but not those behind its hull of competing phases."]}}